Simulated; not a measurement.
{"formula": "ScMoO4", "space_group": "Pbcn", "property": "surface energy and band edges", "of": {"face": "(1 1 0)", "termination": "O, with Mo at 0.54 Å beneath it as cut"}, "method": {"name": "r²SCAN+U (U = 2.7 eV on Mo) on a slab", "program": "dft", "known_error": "Magnets with a gap are untested, and on ten faces of other crystals ionisation energies were on average 0.8 eV too low in r²SCAN and 0.4 eV off in HSE06, and up to 1.7 and 1.1 too low. No slab in those tests had a U."}, "notes": ["Those differ slightly, which adds to the error of any difference between the runs, and can by itself fail a check.", "The slab was started in the crystal's magnetic order, and no other was tried at the face.", "The band edges are the crystal's own, and leave out the face's states in the gap.", "The moments are sizes, for each element's outermost atoms, however deep those lie. Each is within a sphere whose radius is about 0.4 of its atom's shortest bond, so a change in that bond at the face changes the value by that alone.", "The cut parts a slightly buckled plane of atoms, and a face that ends in the whole plane can have very different values.", "The cut breaks 5.3 Mo–O (1.92 Å) and 5.3 Sc–O (2.11 Å) bonds per nm², for the two new faces together.", "The slab is bare and stoichiometric. A learned potential (PET-OMat) chose its cut and starting positions, from which r²SCAN+U relaxed it, with its middle held. A reconstruction may have been missed.", "The remaining notes are on the crystal's structure and ground state.", "The gap in r²SCAN+U may be too narrow, but a U on Mo or W can also open a gap in a crystal that is really a metal.", "r²SCAN+U can choose the wrong magnetic order, or give one to a crystal that really has none.", "A U can give moments to a compound with one d electron that really has none, as it does the metal SrVO₃, and VO₂, whose ions really pair."], "caution": "Some of these results are doubtful; see the notes after them.", "values": {"surface_energy_J_per_m2": 1.01, "ionisation_energy_eV": 5.57, "electron_affinity_eV": 4.46, "gap_at_face_eV": 0.98, "empty_surface_states_below_conduction_bottom_eV": 0.13, "tensile_surface_stress_averaged_over_directions_N_per_m": -1.5, "outer_atoms_move_out_from_slab_middle_A": {"O": 0.12}, "moment_within_spheres_of_topmost_atoms_μB": {"Mo": 0.44}, "their_moment_within_spheres_in_the_crystal_μB": {"Mo": 0.55}}, "structure": {"cell": {"a": 4.747, "b": 5.75, "c": 10.144}, "sites": [["Sc", "4a", 0, 0, 0], ["Mo", "4c", 0, 0.3385, 0.25], ["O", "8d", 0.2041, 0.281, 0.0925], ["O", "8d", 0.2389, 0.0553, 0.3263]], "relaxed_in": "r²SCAN+U (U = 2.7 eV on Mo)", "starting_structure": "a calculated one from the Alexandria database", "slab": {"atoms": 120, "thickness_A": 18.3, "surface_cell": {"a": 7.46, "b": 10.14, "gamma": 90.0}}}, "ground_state": {"method": "r²SCAN+U", "program": "dft", "energy_above_hull_meV_per_atom": 37, "magnetic_order": "antiferromagnetic"}, "notes_on_the_results": {"notes": ["A calculation of the band edges in HSE06 failed, since the slab's spins changed in one of its runs.", "The surface stress isn't converged with thickness: a thinner slab gives -2.5 N/m.", "In the slab's middle, the orbitals that have a U started from the crystal's own filling. Near its faces they went on from a thinner slab's, which had started from that too. The free atoms were slightly shaken. Some or all of the outer Mo ions ended in another filling than the crystal's. The outer ions' other fillings weren't searched, and one may lie lower."]}, "run_times": {"this_property": ["The learned potential PET-OMat, first guess at the structure, which DFT may not use (24 atoms): 10 s on 4 vCPUs (AMD EPYC).", "The learned potential PET-OMat, screening and relaxations of candidate slabs, 4 runs: from 2.0 min (at most 96 atoms, 1 face) to 11 min (at most 96 atoms, 12 faces) on 16 vCPUs (AMD EPYC), summing to 20 min.", "r²SCAN+U relaxation in a fixed cell, 11 runs (spin-polarised): from 33 s (24 atoms, 42 k-points, 6 steps) to 7.4 min (120 atoms, 9 k-points, cell with vacuum, 8 steps) on 16 vCPUs, summing to 30 min.", "r²SCAN+U single point, 3 runs (24 atoms, spin-polarised): from 30 s to 42 s (both of those: 50 k-points) on 4 vCPUs (AMD EPYC), summing to 1.9 min.", "r²SCAN+U single point, 12 runs (spin-polarised): from 22 s (24 atoms, 108 k-points) to 3.9 min (120 atoms, 12 k-points, cell with vacuum) on 16 vCPUs, summing to 17 min.", "r²SCAN+U single point with band energies, 3 runs (spin-polarised, cell with vacuum): from 3.1 min (72 atoms, 18 k-points, bands at 22 k-points) to 6.6 min (120 atoms, 12 k-points, bands at 17 k-points) on 16 vCPUs (AMD EPYC), summing to 16 min.", "r²SCAN+U single point with band energies (24 atoms, 30 k-points, bands at 1 k-point, spin-polarised): 22 s on 4 vCPUs (AMD EPYC).", "HSE06 single point with band energies (24 atoms, 30 k-points, bands at 1 k-point, spin-polarised): 81 s on 16 vCPUs (AMD EPYC).", "PBEsol+U single point, 2 runs (24 atoms, 12 k-points, spin-polarised): 8 to 15 s each on 4 vCPUs.", "PBEsol+U search for the lowest filling of the orbitals (24 atoms, 12 k-points, spin-polarised, light settings): 40 s on 4 vCPUs (AMD EPYC 9R45).", "HSE06 single point with band energies (24 atoms, 30 k-points, bands at 1 k-point, spin-polarised): 3.0 min on 16 vCPUs (AMD EPYC).", "HSE06 single point, 2 runs (72 atoms, spin-polarised, cell with vacuum): 1.7 h (8 k-points) and 2.2 h (6 k-points) on 32 vCPUs (AMD EPYC).", "HSE06 single point (48 atoms, 8 k-points, spin-polarised, cell with vacuum): 87 min on 16 vCPUs (AMD EPYC).", "Together these used 172 vCPU-hours.", "These runs were for 3 cuts of its faces together."]}}